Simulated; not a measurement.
{"material": "amorphous Al₅₂Ge₄₈ oxide", "family": "silicate glasses and oxynitrides", "design": {"base": "Al", "second": "Ge", "second_percent": 48, "third": null, "third_percent": 0, "fourth": null, "fourth_percent": 0, "nitrogen": 0}, "nominal_atomic_percent": {"Al": 18.98, "Ge": 17.52, "O": 63.5}, "method": "One cell of this glass, which learned potentials quenched from the melt and DFT then relaxed. One cell's values scatter about the glass's. Springs kept the hot anions from pairing. So fast a quench leaves more disorder than a real glass has, and the composition may really crystallise or unmix. VASP then calculated the cells in r²SCAN+rVV10 at one k-point, without spin. A cell counts as relaxed if no force is over 0.15 eV/Å. A learned potential proposes how the ions follow a strain or a field, and directions in which it slides are pinned. That can leave one cell's modulus a fifth too high. The moduli are Voigt's averages, an upper bound. Neighbours are counted within 1.32 times the cation's usual distance to its three nearest anions, and their means are over the cations. The mean bond length averages each kind of bond's median. The formation energy is from the elements' crystals and molecules, whose runs had their own cutoff and k-meshes, with no correction. The electrons' responses are plain r²SCAN's. The spectrum is of independent electrons on a finer mesh, with the empty bands raised by HSE06's shift. Tauc's line is fitted where α is 30,000 to 200,000 per cm, and no gap is given where it ends well below the cells' lowest transitions. The index is at 633 nm, from ε∞ in a finite field, with that spectrum's dispersion.", "check_against_measurements": {"summary": "Against measurements on dense films and bulk glasses of oxides and oxynitrides, this method's mean error, and its root-mean-square error in a change, were: density 1% low and 5% (45 cases); Young's modulus 18% low and 21% (29 cases); index 1% high and 3% (34 cases); dielectric constant κ 3% low and 37% (76 cases); Tauc gap 13% low and 23% (31 cases, and 1 with no value). Over amorphous materials of all sorts, they were 1% high and 2% for 50 bond lengths, and 1% high and 13% for 53 coordination numbers. No formation energy or thermal conductivity was compared.", "properties": {"density": {"bar": "met", "least_change_taken_as_resolved": "12%"}, "Young's modulus": {"bar": "missed, with an error in a change of 21% (23% among films), against a bar of 11% and 64% for predicting no change", "least_change_taken_as_resolved": "26%"}, "refractive index": {"bar": "missed, with an error in a change of 4.1% among films, against a bar of 3.5% and 19% for predicting no change", "least_change_taken_as_resolved": "7%"}, "dielectric constant κ": {"bar": "missed, with an error in a change of 37% (45% among films), against a bar of 15% and 90% for predicting no change", "least_change_taken_as_resolved": "45%"}, "Tauc gap": {"bar": "missed, with an error in a change of 23%, against a bar of 9% and 39% for predicting no change", "least_change_taken_as_resolved": "26%"}, "mean bond length": {"bar": "missed, with an error in a change of 2.7% among films, against a bar of 2% and 22% for predicting no change", "least_change_taken_as_resolved": "4%"}, "mean coordination number": {"bar": "missed, with an error in a change of 13% (15% among films), against a bar of 10% and 69% for predicting no change", "least_change_taken_as_resolved": "17%"}}}, "atoms_in_the_cell": {"Al": 18, "Ge": 17, "O": 61}, "density_g_per_cm3": 3.918, "youngs_modulus_gpa": 100.2, "mean_coordination": 4.6, "mean_bond_length_angstrom": 1.805, "formation_energy_ev_per_atom": -2.409, "static_dielectric_constant": 8.238, "refractive_index": 1.732, "tauc_gap_ev": 4.365, "bulk_modulus_gpa": 76.428, "shear_modulus_gpa": 39.095, "electronic_dielectric_constant": 2.941, "hse06_gap_between_levels_at_gamma_ev": 4.54, "failures": [], "structure_from_the_learned_potential": {"cubic_cell_side_angstrom": 10.469, "positions_angstrom": {"Al": [[3.947, 7.749, 10.015], [5.793, 9.031, 3.849], [0.75, 8.25, 10.009], [9.828, 5.798, 1.187], [5.932, 3.354, 0.315], [9.381, 5.111, 8.426], [3.287, 2.173, 0.321], [2.572, 9.242, 7.133], [7.016, 9.37, 6.902], [0.904, 0.97, 5.08], [9.546, 0.047, 10.354], [2.439, 3.49, 4.633], [7.669, 4.48, 2.587], [2.686, 6.826, 1.722], [8.474, 7.811, 10.107], [6.228, 6.555, 1.495], [1.108, 4.059, 9.508], [7.968, 1.575, 2.018]], "Ge": [[4.616, 5.348, 3.949], [0.7, 5.727, 5.843], [6.714, 3.171, 7.701], [6.436, 9.397, 0.921], [1.606, 10.151, 2.094], [8.436, 4.67, 5.442], [0.915, 3.813, 2.064], [3.148, 1.862, 7.213], [4.79, 1.041, 2.563], [10.21, 9.495, 7.558], [6.372, 6.115, 9.186], [2.325, 7.816, 4.328], [0.036, 2.02, 7.638], [4.019, 4.586, 8.562], [6.848, 1.327, 4.818], [4.666, 10.263, 8.803], [6.206, 6.684, 5.884]], "O": [[4.559, 6.366, 8.976], [3.267, 6.518, 3.505], [5.907, 4.794, 7.957], [7.599, 3.809, 4.235], [7.872, 6.321, 5.495], [8.107, 6.025, 1.787], [3.706, 8.778, 8.521], [4.278, 3.178, 7.336], [9.937, 0.625, 8.572], [2.419, 1.947, 5.54], [5.374, 1.846, 4.034], [6.351, 7.716, 7.277], [10.078, 4.696, 4.933], [6.758, 2.625, 9.322], [6.843, 1.956, 6.461], [1.305, 5.582, 1.839], [7.181, 3.103, 1.614], [4.224, 3.667, 10.044], [10.155, 1.931, 5.966], [1.048, 10.197, 6.414], [9.288, 1.322, 0.974], [5.481, 7.538, 4.579], [9.611, 8.834, 9.181], [10.135, 3.427, 8.565], [3.126, 8.486, 5.657], [1.222, 8.613, 8.195], [4.392, 6.927, 1.136], [8.176, 1.212, 3.732], [8.221, 4.138, 7.167], [5.151, 5.285, 5.631], [4.897, 9.419, 0.048], [6.483, 8.316, 2.317], [4.71, 2.346, 1.379], [5.959, 5.396, 2.835], [6.539, 9.998, 5.218], [1.723, 2.163, 8.197], [10.314, 5.202, 10.016], [3.775, 1.177, 9.397], [1.667, 3.136, 0.514], [2.256, 7.542, 0.095], [2.076, 8.436, 2.617], [3.741, 3.919, 3.603], [8.753, 9.346, 6.668], [0.713, 9.851, 0.551], [0.794, 7.212, 4.884], [9.68, 4.161, 2.01], [8.155, 6.323, 8.953], [6.444, 0.514, 1.757], [10.381, 6.032, 7.334], [1.293, 2.889, 3.446], [2.164, 4.821, 5.722], [6.295, 10.26, 8.228], [2.876, 0.831, 1.647], [6.669, 7.551, 10.379], [6.278, 5.126, 0.199], [0.86, 0.103, 3.584], [9.947, 7.461, 0.611], [2.318, 4.897, 8.595], [4.446, 9.926, 3.207], [3.74, 0.233, 7.088], [8.051, 9.511, 0.278]]}}, "structure_relaxed_by_dft": {"cubic_cell_side_angstrom": 10.455, "positions_angstrom": {"Al": [[3.932, 7.753, 10.009], [5.767, 8.995, 3.852], [0.753, 8.237, 9.987], [9.831, 5.791, 1.189], [5.916, 3.373, 0.314], [9.36, 5.102, 8.429], [3.29, 2.194, 0.314], [2.569, 9.232, 7.12], [7.008, 9.334, 6.892], [0.904, 0.988, 5.071], [9.538, 0.047, 10.336], [2.447, 3.488, 4.64], [7.697, 4.476, 2.57], [2.679, 6.81, 1.718], [8.477, 7.794, 10.122], [6.22, 6.543, 1.482], [1.104, 4.03, 9.484], [7.957, 1.575, 1.996]], "Ge": [[4.615, 5.33, 3.924], [0.712, 5.729, 5.853], [6.652, 3.168, 7.678], [6.427, 9.376, 0.922], [1.61, 10.137, 2.086], [8.436, 4.646, 5.443], [0.908, 3.794, 2.076], [3.154, 1.861, 7.242], [4.763, 1.04, 2.549], [10.195, 9.466, 7.541], [6.359, 6.157, 9.14], [2.331, 7.808, 4.322], [0.019, 2.017, 7.622], [4.008, 4.616, 8.544], [6.83, 1.317, 4.804], [4.663, 10.249, 8.786], [6.198, 6.633, 5.887]], "O": [[4.532, 6.384, 8.964], [3.263, 6.507, 3.491], [5.891, 4.817, 7.936], [7.602, 3.799, 4.218], [7.87, 6.304, 5.488], [8.1, 6.03, 1.757], [3.687, 8.772, 8.513], [4.301, 3.177, 7.332], [9.921, 0.616, 8.558], [2.412, 1.96, 5.562], [5.347, 1.841, 4.033], [6.343, 7.666, 7.297], [10.083, 4.687, 4.935], [6.714, 2.623, 9.305], [6.843, 1.944, 6.447], [1.303, 5.562, 1.844], [7.179, 3.109, 1.594], [4.203, 3.685, 10.028], [10.121, 1.933, 5.946], [1.053, 10.196, 6.408], [9.294, 1.336, 0.964], [5.47, 7.499, 4.589], [9.593, 8.822, 9.173], [10.098, 3.418, 8.559], [3.142, 8.472, 5.651], [1.225, 8.592, 8.184], [4.386, 6.918, 1.134], [8.161, 1.202, 3.711], [8.189, 4.134, 7.169], [5.148, 5.232, 5.61], [4.875, 9.416, 0.05], [6.458, 8.292, 2.324], [4.712, 2.361, 1.367], [5.966, 5.376, 2.815], [6.523, 9.961, 5.213], [1.707, 2.183, 8.203], [10.304, 5.178, 10.015], [3.763, 1.198, 9.359], [1.663, 3.124, 0.519], [2.25, 7.534, 0.101], [2.07, 8.421, 2.607], [3.721, 3.908, 3.568], [8.738, 9.31, 6.646], [0.728, 9.846, 0.536], [0.794, 7.22, 4.893], [9.655, 4.163, 2.034], [8.157, 6.321, 8.965], [6.429, 0.519, 1.743], [10.358, 6.026, 7.337], [1.286, 2.87, 3.465], [2.19, 4.838, 5.713], [6.305, 10.219, 8.23], [2.887, 0.84, 1.643], [6.659, 7.573, 10.362], [6.263, 5.144, 0.17], [0.868, 0.108, 3.579], [9.963, 7.448, 0.616], [2.299, 4.895, 8.57], [4.433, 9.901, 3.204], [3.753, 0.231, 7.072], [8.071, 9.49, 0.333]]}}, "run_times": ["melt and quench on the learned potential PET-MAD-S 1.6 (with VASP's single points, to correct its pressure), 6 runs (96 to 104 atoms): 2,809 to 8,123 s each on 4 vCPUs (AMD EPYC, Intel Xeon).", "r²SCAN+rVV10 relaxation in VASP, 6 runs (96 to 104 atoms): 412 to 885 s each on 16 vCPUs (AMD EPYC, Intel Xeon).", "r²SCAN response to a field in VASP, 4 runs (96 to 104 atoms): 817 to 3,990 s each on 16 vCPUs (AMD EPYC, Intel Xeon).", "r²SCAN+rVV10 force constants in VASP, 4 runs (96 to 104 atoms): 842 to 1,398 s each on 16 vCPUs (AMD EPYC, Intel Xeon).", "r²SCAN+rVV10 elastic constants in VASP, 6 runs (96 to 104 atoms): 1,386 to 1,906 s each on 16 vCPUs (AMD EPYC, Intel Xeon).", "HSE06 levels in VASP, 4 runs (96 to 104 atoms): 185 to 271 s each on 16 vCPUs (AMD EPYC, Intel Xeon).", "r²SCAN optical spectrum in VASP, 4 runs (96 to 104 atoms): 464 to 1,073 s each on 16 vCPUs (AMD EPYC, Intel Xeon)."]}